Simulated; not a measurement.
{"formula": "La2Ag2Sn", "space_group": "P4/mbm", "property": "electric field gradients and quadrupole couplings", "method": {"name": "r²SCAN", "program": "dft", "known_error": "In our tests on 74 crystals, 83 quadrupole couplings of various elements lay typically 10% from the measured ones, and within 25% four times in five, though small ones can be far off."}, "notes": ["The gradients are for atoms at rest. Vzz is the tensor's principal value of largest size. A coupling is the size of eQVzz/h, for the isotope's tabulated quadrupole moment Q (Stone, IAEA, INDC(NDS)-0833, 2021).", "Spin–orbit coupling is left out, which can move the gradients at and beside Sn. In our tests it moved some heavy elements' by next to nothing, and Bi's in Bi₂Se₃ by over half."], "caution": "Some of these results are doubtful; see the notes after them.", "structure": {"cell": {"a": 7.756, "c": 4.477}, "sites": [["La", "4g", 0.1787, 0.6787, 0], ["Ag", "4h", 0.3749, 0.8749, 0.5], ["Sn", "2b", 0, 0, 0.5]], "relaxed_in": "r²SCAN", "starting_structure": "a calculated one from the Alexandria database"}, "values": {"sites": {"La": {"Vzz_1e21_V_per_m2": -3.49, "asymmetry": 0.68, "Vzz_axis": "along c", "isotope": "139La", "quadrupole_coupling_size_MHz": 17.4, "highest_NQR_line_MHz": 3.54}, "Ag": {"Vzz_1e21_V_per_m2": 7.25, "asymmetry": 0.1}, "Sn": {"Vzz_1e21_V_per_m2": -9.16, "asymmetry": 0.0}}}, "ground_state": {"method": "r²SCAN", "program": "dft", "energy_above_hull_meV_per_atom": 87, "magnetic_order": "none"}, "notes_on_the_results": {"notes": ["At Ag and Sn, a coarser mesh of k-points may change the gradient by up to a quarter, or by 0.04 × 10²¹ V/m² where it is small."]}, "run_times": {"this_property": ["r²SCAN single point with electric field gradients, 2 runs (10 atoms): 11 s (686 k-points) and 27 s (1,458 k-points) on 16 vCPUs (Intel Xeon)."]}}